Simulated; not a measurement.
{"formula": "Ba8Bi10O27", "space_group": "R-3", "property": "orbital make-up of the electronic states", "method": {"name": "r²SCAN, with Löwdin's projections of the states", "program": "our DFT code", "known_error": "In our tests on 61 crystals, our DFT code and VASP agreed within 0.05 eV on a centre and 1 point on a share nine times in ten, but another choice of orbitals often changes a share by 10 to 60% of itself, and typically moves a centre by 0.1 eV, or by 0.3 for an early metal's d and 0.7 for a metal's p."}, "notes": ["Our DFT code projects the states on free atoms' orbitals, made orthogonal by Löwdin's method, and our own script averages over energy, so counts and shares are approximate.", "A shell's centre is the mean energy of the middle 80% of its filled states, over all its element's atoms, and its marks are the means around their 10% and 90% points. Its count includes its share of the bonds, so a formally empty shell has one too.", "What a shell has below the lowest energy that is counted, as in the 2s bands of N, O and F, is left out, so its count can be short.", "Energies are from the Fermi level, and states are counted down to −12 eV, or −17 for Ba 5p and Bi 6s. A shell may have gaps between its marks, so its centre is a mean and needn't be a level. Weight in a distant band can pull a mark far out, and the centre too.", "Densities of states are of both spins, and are converged to about 5%, except beside narrow peaks and in dips. Those at the Fermi level are averaged over about 0.1 eV, so beside a steep edge they take in its tail.", "The rest of the states lies in shells that aren't named, such as most elements' outer s, or in no orbital, as between the atoms. Most metals' empty p shells aren't projected on, so their neighbours' counts and shares take in part of that weight.", "The empty d shell of Ba is projected on for the shares, and not for the counts.", "The d shell of Ba is wide enough to take in part of the neighbours' states, so its weight at the Fermi level can be too high.", "These states are calculated without spin–orbit coupling, which would split Ba 5p and Bi 6p."], "caution": "The crystal's structure or ground state is in some doubt; see the notes after the results.", "values": {"filled_shells": {"Ba 5p": {"electrons_per_atom": 5.9, "centre_eV": -12.58, "lower_mark_eV": -12.8, "upper_mark_eV": -12.3}, "Bi 6s": {"electrons_per_atom": 1.5, "centre_eV": -9.32, "lower_mark_eV": -11.5, "upper_mark_eV": -1.4}, "Bi 6p": {"electrons_per_atom": 1.2, "centre_eV": -5.01, "lower_mark_eV": -6.6, "upper_mark_eV": -2.9}, "O 2p": {"electrons_per_atom": 5.1, "centre_eV": -3.28, "lower_mark_eV": -6.0, "upper_mark_eV": -2.1}}, "states_at_the_fermi_level_per_eV_per_atom": 0.062, "mean_states_per_eV_per_atom_in_ranges_from_the_fermi_level": {"−1.5 to 0 eV": 0.12, "−0.3 to 0 eV": 0.094, "0 to 0.3 eV": 0.13, "0 to 1.5 eV": 0.11}, "shares_at_the_fermi_level_percent": {"O 2p": 61, "Bi 6s": 26, "Bi 6p": 7, "Ba 5d": 1, "the rest": 5}, "states_at_the_fermi_level_per_eV_per_atom_of_its_element": {"Ba 5d": 0.003, "Bi 6s": 0.072, "Bi 6p": 0.02, "O 2p": 0.063}}, "structure": {"cell": {"a": 10.747, "c": 22.488}, "sites": [["Ba", "6c", 0, 0, 0.1622], ["Ba", "18f", 0.0035, 0.341, 0.6074], ["Bi", "3a", 0, 0, 0], ["Bi", "3b", 0, 0, 0.5], ["Bi", "6c", 0, 0, 0.3418], ["Bi", "18f", 0.0006, 0.3311, 0.4443], ["O", "9d", 0.5, 0, 0.5], ["O", "18f", 0.0126, 0.8136, 0.2928], ["O", "18f", 0.0178, 0.1701, 0.0565], ["O", "18f", 0.0266, 0.5043, 0.8423], ["O", "18f", 0.0444, 0.8784, 0.5863]], "relaxed_in": "r²SCAN", "starting_structure": "a calculated one from the Alexandria database"}, "ground_state": {"method": "r²SCAN", "program": "our DFT code", "energy_above_hull_meV_per_atom": 78, "magnetic_order": "none"}, "notes_on_the_results": {"notes": ["Within 1.5 eV of the Fermi level the density of states, per eV and atom and averaged over about 0.1 eV, is highest (0.20) at −0.35 eV. It stays above half of that from −0.93 to −0.18 eV. Within 1.5 eV of the Fermi level it is lowest (0.043) at +1.15 eV.", "The remaining notes are on the crystal's structure and ground state.", "The ground state's bands, in r²SCAN, touch or overlap only slightly, and that functional can close a real gap."]}, "run_times": {"this_property": ["Our DFT code, r²SCAN single point with density of states, 2 runs (45 atoms, 4×4×4 k-mesh, 8×8×8 k-mesh for the density of states): 2.9 to 3.5 min each on 16 vCPUs.", "Of these, the runs added for the analysis of the shells (methods run: r²SCAN) used 56 vCPU-minutes.", "Of these, the runs added for the analysis of the Fermi level (methods run: r²SCAN) used 47 vCPU-minutes.", "A calculation may also rest on runs that weren't added for it."]}}